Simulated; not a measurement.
{"formula": "Hg(NO3)(OH)", "space_group": "P2_1/c", "property": "point defect", "of": {"defect": "F on O's site", "site": ["O", "4e", 0.1095, 0.6305, 0.9024]}, "method": {"name": "DD-RSH-CAM supercell at one k-point, with the atoms held where r²SCAN+rVV10 left them after a search in PBEsol, and corrected for its size", "program": "VASP 6.6.1, with our DFT code for the band gap and the permittivities, and pydefect 0.10.1 for the correction", "known_error": "Seventeen donors' levels were 0.19 eV from measured ones on average, but the six deeper than 0.1 eV were 0.4 off and the worst 1.7."}, "notes": ["Charges from +1 to −1 were calculated, in a supercell of 84 atoms whose images lie 9.7 Å apart. There, at one mean-value k-point, away from Γ, VASP relaxed 13 defect structures with PBEsol, and then, with r²SCAN+rVV10, the best at each charge that the defect held. A relaxation stops, often at its first step in the second functional, once it is predicted to gain under 4 meV more in the first or 8 meV in the second, and that gain is counted. One that runs out of steps may have up to 50 meV left. The size correction (after Kumagai and Oba) uses a static permittivity of 6.5 to 9.4 by axis. Of three sites it is on the one that is lowest at a charge of +1, by 0.80 and 0.84 eV in PBEsol. Its other charges were started only there, and on another site its levels may differ. Of the four sites that O has, only three were calculated.", "VASP then ran DD-RSH-CAM on four of the defect's structures and on the perfect cell, with the atoms held. Those are the states that were stable in r²SCAN or might become so, and the hybrid hasn't tested any other charge. The valence-band top is the perfect cell's highest level, moved by r²SCAN's step from its k-point to the true top, and the gap of 5.9 eV is DD-RSH-CAM's by our DFT code. These values leave out spin–orbit coupling, which narrows the ground state's gap by 0.03 eV. DD-RSH-CAM's share of exact exchange falls from 100% at short range to 30% at long range, which is the inverse of the crystal's electronic permittivity, and is half way between at 0.3 Å.", "Only the nearest neighbours are listed, so longer bonds may be left out.", "In our tests on nine oxides of Zn, Cd or main-group metals, DD-RSH-CAM's gap was always wider than the measured one, by 0.7 eV on average. So this gap may be too wide, and levels may lie nearer one edge or both than is given.", "The remaining notes are on the crystal's structure and ground state.", "The gap in r²SCAN+rVV10 is typically 20 to 30% too narrow, by our tests."], "caution": "Some of these results are doubtful; see the notes after them.", "structure": {"cell": {"a": 6.517, "b": 7.163, "c": 7.621, "beta": 114.42}, "sites": [["Hg", "4e", 0.004, 0.1311, 0.2725], ["N", "4e", 0.4135, 0.159, 0.0811], ["H", "4e", 0.2754, 0.6358, 0.9502], ["O", "4e", 0.1095, 0.6305, 0.9024], ["O", "4e", 0.213, 0.1049, 0.0384], ["O", "4e", 0.4266, 0.5722, 0.2977], ["O", "4e", 0.4434, 0.2005, 0.4961]], "relaxed_in": "r²SCAN+rVV10", "starting_structure": "a calculated one from the Materials Project"}, "values": {"host_band_gap_eV": 5.86, "stable_charges": [1, -1], "transition_levels": [{"charges": "+1/-1", "above_valence_band_eV": 3.89, "below_conduction_band_eV": 1.97}]}, "ground_state": {"method": "r²SCAN+rVV10", "program": "our DFT code", "energy_above_hull_meV_per_atom": 0, "magnetic_order": "none"}, "notes_on_the_results": {"notes": ["As the Fermi level rises through the gap, the defect's charge goes from +1 to −1. (+1/−1) lies 3.89 eV above the valence-band top and 1.97 eV below the conduction-band bottom. It takes more than one electron at once (negative U), and there the charge 0 lies 0.79 eV higher.", "Counting from the valence-band top, the study from r²SCAN+rVV10's energies, in HSE06's gap of 3.8 eV, has (+1/−1) at 2.40 eV. That puts (+1/−1) 1.39 eV below HSE06's conduction-band bottom.", "At a charge of +1, it has 1 H at 1.38 Å, where O had 1 H at 0.99 Å. At a charge of −1, it has 1 H at 0.99 Å, where O had 1 H at 0.99 Å, and lies 1.9 Å off the site, and one H atom has moved 1.3 Å away from the defect's site.", "At a charge of +1, DD-RSH-CAM leaves a force of 1.8 eV/Å, net of any in the perfect cell, on an atom, so that state might gain up to some tenths of an eV by relaxing."]}, "run_times": {"this_property": ["Our DFT code, r²SCAN DFPT permittivity and Born charges with their ground state (28 atoms, 48 k-points, further k-points of its own for the field's response): 75 s on 4 vCPUs (AMD EPYC 9R45).", "Our DFT code, RPA@r²SCAN dielectric matrix at one q-point with its ground state (28 atoms, 2 k-points, 1,351 empty bands, 150 eV screening cutoff): 27 s on 16 vCPUs (AMD EPYC).", "Our DFT code, DD-RSH-CAM single point (28 atoms, 36 k-points): 2.1 min on 16 vCPUs (AMD EPYC).", "Our DFT code, DD-RSH-CAM's screened stand-in single point with band energies (28 atoms, 36 k-points, bands at 1 k-point): 3.7 min on 16 vCPUs (Intel Xeon).", "Our DFT code, r²SCAN single point (28 atoms, 36 k-points): 7 s on 4 vCPUs (AMD EPYC 9R45).", "Our DFT code, r²SCAN single point (28 atoms, 120 k-points): 10 s on 16 vCPUs (AMD EPYC).", "Our DFT code, r²SCAN single point with band energies, 2 runs (28 atoms, 36 k-points): 8 s (bands at 16 k-points) and 14 s (bands at 92 k-points) on 16 vCPUs (AMD EPYC).", "Our DFT code, HSE06 single point with band energies (28 atoms, 36 k-points, bands at 1 k-point): 3.2 min on 16 vCPUs (Intel Xeon).", "Our DFT code, r²SCAN single point with band energies (28 atoms, 60 k-points, bands at 4 k-points): 12 s on 16 vCPUs (Intel Xeon).", "Our DFT code, r²SCAN DFPT Γ-point phonons, permittivity and Born charges with their ground state (28 atoms, 48 k-points, further k-points of its own for the field's response): 1.9 min on 16 vCPUs (Intel Xeon).", "pydefect, finite-size charge corrections, 22 runs: 2 to 5 s each on 4 vCPUs, summing to 64 s.", "Its runs, timed or not, include those on the perfect crystal, and the semilocal search for the defect's structures."]}}